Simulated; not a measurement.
{"formula": "IrPd3Sn4", "space_group": "Pm", "property": "Mössbauer parameters", "of": {"nucleus": "193Ir"}, "method": {"name": "r²SCAN", "program": "dft", "known_error": "These runs use's own PAW data, which differ from the ground state's."}, "notes": ["Spin–orbit coupling is left out, which can move the gradients at and beside Ir and Sn. In our tests it moved some heavy elements' by next to nothing, and Bi's in Bi₂Se₃ by over half.", "Where the asymmetry is near 1, the signs and Vzz's axis say little."], "structure": {"cell": {"a": 6.067, "b": 3.893, "c": 6.519, "beta": 90.03}, "sites": [["Ir", "1a", 0, 0, 0], ["Pd", "1a", 0.4962, 0, 0.1142], ["Pd", "1b", 0.014, 0.5, 0.6121], ["Pd", "1b", 0.5138, 0.5, 0.4999], ["Sn", "1a", 0.3115, 0, 0.7199], ["Sn", "1a", 0.8172, 0, 0.3894], ["Sn", "1b", 0.1936, 0.5, 0.2147], ["Sn", "1b", 0.7086, 0.5, 0.8994]], "relaxed_in": "r²SCAN", "starting_structure": "a guess, made by putting other elements into another crystal's structure, and relaxing or resizing it with learned potentials"}, "values": {"sites": {"Ir": {"isomer_shift_mm_per_s": -0.77, "quadrupole_splitting_mm_per_s": -1.18, "Vzz_1e21_V_per_m2": -6.79, "asymmetry": 0.9, "Vzz_axis": "at 65° to its shortest bond (to Sn)"}}}, "ground_state": {"method": "r²SCAN", "program": "dft", "energy_above_hull_meV_per_atom": 2, "magnetic_order": "none"}, "notes_on_the_results": {"notes": ["The parameters are for atoms at rest. Velocities are for the γ ray of 73 keV. The splitting has the sign of eQVzz, for the ground level's tabulated quadrupole moment Q of +751 mb (Stone, IAEA, INDC(NDS)-0833, 2021).", "By Löwdin's projections in the DFT code, Ir's d orbitals hold 8.26 electrons, and dxy + dx²−y² − (dxz + dyz)/2 − dz² is −0.01, with z along the axis of Vzz. These counts move charge from anions to cations, so they compare only between sites with like neighbours, and to about 0.03 electron. A positive imbalance makes Vzz more positive, but uneven p orbitals, which aren't counted, often outweigh it.", "The isomer shift is against Ir metal, from the density at the nucleus by a straight line that is fitted to the measured shifts of 7 sites. So few sites make the known error itself unsure, and five of them are complex ions, which we calculated in salts of our own choice."]}, "run_times": {"this_property": ["r²SCAN single point with electric field gradients (8 atoms, 2,520 k-points): 57 s on 16 vCPUs (Intel Xeon).", "r²SCAN single point with electric field gradients on a coarser k-mesh as a check (8 atoms, 1,176 k-points): 3.5 min on 4 vCPUs (Intel Xeon).", "r²SCAN single point (8 atoms, 560 k-points): 26 s on 16 vCPUs (AMD EPYC).", "Together these used 36 vCPU-minutes."]}}